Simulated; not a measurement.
{"property": "hyperfine couplings of a paramagnetic defect, as ESR and ENDOR would see them", "host": "rutile SnO₂", "formula": "SnO2", "defect": "Ga on a site of Sn next to N on a site of O", "symbol": "Ga_Sn–N_O", "charge": -1, "spin_S": "1/2", "method": "Every coupling is calculated by DFT, and not measured, in the plane-wave PAW program VASP 6.6.1 (a patched build), with the tensors as in Szász, Hornos, Marsman and Gali (Phys. Rev. B 88, 075202). Each is under its method's name: the screened hybrid HSE06; DD-PBE0, an unscreened hybrid with a share of 1/ε∞ = 0.243 of exact exchange (with ε∞ from r²SCAN in our DFT code); the meta-GGA r²SCAN; or the GGA PBEsol. With less exact exchange a trapped carrier tends to spread further. The cell has 120 sites, on r²SCAN's lattice from our DFT code, with the Γ point alone, a cutoff of 405 eV and the PAW files Ga_d_GW, N, O and Sn_d_GW. The starting structure and the spin came from an earlier search over sites, shapes and spins, in r²SCAN and HSE06 in our DFT code. HSE06 relaxed it at that spin, aiming at forces under 0.05 eV/Å. Each method was then made self-consistent at that one structure and spin, from HSE06's orbitals. The contact term includes VASP's perturbative term for the core's polarisation at N and O, which VASP finds with a GGA's potential in every method. It leaves out the frozen core's polarisation at Ga and Sn. The calculation is scalar-relativistic, with no spin–orbit coupling, and so has no g shift and no orbital term. It has no vibrations either. Nuclear spins, moments and abundances are from EasySpin's table, after Stone (IAEA INDC(NDS)-0658 and 0650).", "lab_check": "For nuclei other than transition-metal guests' own, the method passed its check against 73 measured couplings of 45 centres: HSE06's median error in a coupling's size was 7%, with 65 within 30%. DD-PBE0's was 7%, r²SCAN's 10% and PBEsol's 19%. HSE06's median error in 16 measured quadrupole couplings' sizes was 8%, and 58 of 71 centres had the point group of their source's model. Signs weren't checked, and many of the measured values were read from abstracts or from others' tables. Another 8 measured centres have no finished calculation.", "known_error": "In tests in HSE06 on a few centres, the largest coupling of the atom with the most spin changed by up to 7% in a cell twice as large (5 centres, in SiC, AlN, Si₃N₄ and HfO₂), by up to 3% with a higher cutoff and finer grids (9 centres), and by under 1% when relaxed further (10). In the first two of those tests, weaker couplings changed by up to 11% and 6%. All of those were at the Γ point. For five more centres in smaller cells of InGaZnO₄, In₂O₃ and ZnO, three of them at a mean-value point, the higher cutoff and finer grids changed none by over 4%. In narrower gaps the spin reaches further, and the errors are larger: for Se⁺ in Si, in PBEsol, 512 sites on a mesh changed the nearest Si's coupling by about 20%, and a weaker one by over a factor of two. Each PAW file was tested on a few small radicals or free ions, against all-electron X2C in PySCF in the same functional, with the coupling's operator by our own code. Each isotope below has VASP's error in a for the worst test with s-like spin, and for the worst with pure p or d spin, whose a comes from polarisation alone, where there was such a test. Those errors are percentages of the all-electron HSE06 value, and a positive one lies on the side away from zero. With p or d spin, much of r²SCAN's and PBEsol's difference from HSE06 in a is this error in the core's treatment, so b and the atoms' spins compare the functionals more fairly. The field gradients weren't tested in that way. Quadrupole couplings of B, Zn, Ga, Ge and In may be somewhat off. Searching 61 defects again, with three times the random moves, found a lower state at 7 of their 183 stable charges (4%).", "definitions": "Couplings are for H = S·A·I, with the state's whole spin S, and include the sign of the isotope's magnetic moment. The isotropic part a is the contact term. The axial part b is half of the dipolar principal value of largest size, so an axial tensor has a + 2b along its axis and a − b across it. At g = 2, 28.0 MHz splits a line by 1 mT. Vzz is the electric field gradient's principal value of largest size, and η is |Vxx − Vyy|/|Vzz|. In the methods other than HSE06, b and Vzz are from the principal values whose axes lie nearest to HSE06's. An atom's spin is the net spin, in electrons, of all the space that is nearer to it than to any other atom, so a vacancy's is shared among its neighbours. The parts by angular momentum are those within its PAW sphere, which misses much of a diffuse orbital and can take in some of a neighbour's. Places are in Å from the defect's middle. They and the axes are in the Cartesian frame of the primitive cell below. A small v is a vacancy.", "structure_in_HSE06": {"in_words": "One N lies on a 3-fold site of O, with 1 Ga at 2.03 Å, 2 Sn at 2.11 Å and 1 O at 2.71 Å. One Ga lies on a 6-fold site of Sn, with 5 O at 1.98 to 2.04 Å and 1 N at 2.03 Å. Those two atoms are 2.03 Å apart.", "atoms_as_element_x_y_z_spin": ["N 0.72 0.72 0.00 0.94", "Ga -0.72 -0.72 0.00 -0.01", "O -2.12 -2.11 0.00 0.00", "O -1.61 0.22 -1.57 0.01", "O -1.61 0.22 1.57 0.01", "O 0.22 -1.61 -1.57 0.01", "O 0.22 -1.61 1.57 0.01", "Sn 1.69 1.69 -1.60 -0.01", "Sn 1.69 1.68 1.60 -0.01", "O 2.64 2.63 0.00 0.00"]}, "spin_on_all_atoms_by_element": {"HSE06": {"Ga": -0.01, "N": 0.94, "O": 0.07, "Sn": -0.01}, "DD-PBE0": {"Ga": -0.01, "N": 0.94, "O": 0.08, "Sn": -0.01}, "r²SCAN": {"Ga": -0.01, "N": 0.93, "O": 0.09, "Sn": -0.01}, "PBEsol": {"Ga": -0.01, "N": 0.87, "O": 0.14, "Sn": -0.01}}, "isotopes": {"¹⁴N": {"I": "1", "γ/2π_MHz/T": 3.078, "Q_barn": 0.02044, "natural_abundance_percent": 99.632, "tests_on_radicals": {"with s-like spin": {"all_electron_a_in_HSE06_MHz": 127, "VASP's_error_percent": {"HSE06": 2, "r²SCAN": 13, "PBEsol": 5}}, "with pure p spin": {"all_electron_a_in_HSE06_MHz": 26.2, "VASP's_error_percent": {"HSE06": 6, "r²SCAN": 67, "PBEsol": 22}}, "VASP's_error_in_b_in_HSE06_percent": 3}}, "⁶⁹Ga": {"I": "3/2", "γ/2π_MHz/T": 10.248, "Q_barn": 0.171, "natural_abundance_percent": 60.108, "tests_on_radicals": {"with s-like spin": {"all_electron_a_in_HSE06_MHz": 1783, "VASP's_error_percent": {"HSE06": -1, "r²SCAN": -3, "PBEsol": 0}}, "with pure p spin": {"all_electron_a_in_HSE06_MHz": -310, "VASP's_error_percent": {"HSE06": 22, "r²SCAN": 31, "PBEsol": 5}}, "VASP's_error_in_b_in_HSE06_percent": -2}}, "¹¹⁹Sn": {"I": "1/2", "γ/2π_MHz/T": -15.966, "natural_abundance_percent": 8.59, "tests_on_radicals": {"with s-like spin": {"all_electron_a_in_HSE06_MHz": -4108, "VASP's_error_percent": {"HSE06": -2, "r²SCAN": -3, "PBEsol": 4}}, "with pure p spin": {"all_electron_a_in_HSE06_MHz": -1134, "VASP's_error_percent": {"HSE06": -9, "r²SCAN": -22, "PBEsol": 8}}, "VASP's_error_in_b_in_HSE06_percent": 0}}, "¹⁷O": {"I": "5/2", "γ/2π_MHz/T": -5.774, "Q_barn": -0.0256, "natural_abundance_percent": 0.038, "tests_on_radicals": {"with s-like spin": {"all_electron_a_in_HSE06_MHz": -275, "VASP's_error_percent": {"HSE06": 3, "r²SCAN": 15, "PBEsol": 6}}, "with pure p spin": {"all_electron_a_in_HSE06_MHz": -58.8, "VASP's_error_percent": {"HSE06": 5, "r²SCAN": 69, "PBEsol": 19}}, "VASP's_error_in_b_in_HSE06_percent": 2}}}, "about_the_shells": "No symmetry was imposed on the runs. The approximate point group has those of the crystal's operations that keep the nearby atoms within 0.07 Å (0.2 Å in a flexible network, if its bonds match), and the main spins and their couplings within 15%, in HSE06 or on a mesh if one was run. Spins and tensors are averaged over it, since the supercell and its k-point often have less symmetry than the defect. Where they split like nuclei by more than that, the group found is too low. A shell is the nuclei of one element that lie about as far from the defect's middle and whose principal values match within about 5% of the largest, by symmetry or by chance. Its values are their mean, and its place, neighbours and axis are those of one of them. Only the defect's own atoms, those with the most spin and the most strongly coupled are given, and none that lies nearly as close to the defect's image in the next cell. The values are for one frozen structure, whose spin can be gathered on fewer atoms than ESR finds. A real centre that hops or tunnels between like distortions shows their average, and one on another of the host's sites may differ.", "approximate_point_group": "C2v", "shells": [{"nucleus": "¹⁴N", "count": 1, "role": "the defect's own and the one with the most spin in HSE06", "place_Å": "0.72 0.72 0.00", "neighbours": "1 Ga at 2.03 Å and 2 Sn at 2.11 Å", "spin_on_each_atom": {"HSE06": 0.943, "DD-PBE0": 0.942, "r²SCAN": 0.929, "PBEsol": 0.874}, "spin_in_its_sphere_in_HSE06": {"s": 0.023, "p": 0.591}, "isotropic_a_MHz": {"HSE06": 30.6, "DD-PBE0": 30.3, "r²SCAN": 58.9, "PBEsol": 23.3}, "core's_part_of_a_in_HSE06_MHz": -43.0, "axial_b_MHz": {"HSE06": 41.5, "DD-PBE0": 41.5, "r²SCAN": 41.5, "PBEsol": 38.2}, "principal_values_in_HSE06_MHz": [114, -11.3, -10.4], "axis_of_b_in_HSE06": "0.71 -0.71 0.00", "quadrupole_coupling_eQVzz/h_MHz": {"HSE06": 4.22, "DD-PBE0": 4.22, "r²SCAN": 4.15, "PBEsol": 3.63}, "η_in_HSE06": 0.09}, {"nucleus": "⁶⁹Ga", "count": 1, "role": "the defect's own", "place_Å": "-0.72 -0.72 0.00", "from_the_nearest_atom_with_the_most_spin_Å": 2.03, "neighbours": "5 O at 1.98 to 2.04 Å and 1 N at 2.03 Å", "spin_on_each_atom": {"HSE06": -0.006, "DD-PBE0": -0.006, "r²SCAN": -0.007, "PBEsol": -0.005}, "spin_in_its_sphere_in_HSE06": {"s": -0.006, "p": -0.007, "d": 0.001}, "isotropic_a_MHz": {"HSE06": -97.4, "DD-PBE0": -96.7, "r²SCAN": -101, "PBEsol": -92.1}, "axial_b_MHz": {"HSE06": -1.29, "DD-PBE0": -1.27, "r²SCAN": -1.72, "PBEsol": -0.8}, "principal_values_in_HSE06_MHz": [-99.9, -97.1, -95.0], "quadrupole_coupling_eQVzz/h_MHz": {"HSE06": 17.2, "DD-PBE0": 17.2, "r²SCAN": 16.9, "PBEsol": 16.7}, "η_in_HSE06": 0.93}, {"nucleus": "¹¹⁹Sn", "count": 2, "place_Å": "1.69 1.69 -1.60", "from_the_nearest_atom_with_the_most_spin_Å": 2.11, "neighbours": "5 O at 2.07 to 2.09 Å and 1 N at 2.11 Å", "spin_on_each_atom": {"HSE06": -0.005, "DD-PBE0": -0.005, "r²SCAN": -0.006, "PBEsol": -0.005}, "spin_in_its_sphere_in_HSE06": {"s": -0.009, "p": -0.008, "d": 0.003, "f": 0.004}, "isotropic_a_MHz": {"HSE06": 437, "DD-PBE0": 432, "r²SCAN": 472, "PBEsol": 447}, "axial_b_MHz": {"HSE06": 11.1, "DD-PBE0": 11.0, "r²SCAN": 11.8, "PBEsol": 8.76}, "principal_values_in_HSE06_MHz": [459, 428, 424], "axis_of_b_in_HSE06": "-0.53 -0.53 0.66"}, {"nucleus": "¹¹⁹Sn", "count": 1, "place_Å": "4.07 4.09 0.00", "from_the_nearest_atom_with_the_most_spin_Å": 4.76, "neighbours": "6 O at 2.04 to 2.07 Å", "spin_on_each_atom": {"HSE06": -0.001, "DD-PBE0": -0.001, "r²SCAN": -0.001, "PBEsol": -0.001}, "spin_in_its_sphere_in_HSE06": {"s": -0.001}, "isotropic_a_MHz": {"HSE06": 28.4, "DD-PBE0": 27.9, "r²SCAN": 37.1, "PBEsol": 45.4}, "axial_b_MHz": {"HSE06": 0.72, "DD-PBE0": 0.72, "r²SCAN": 0.78, "PBEsol": 0.72}, "principal_values_in_HSE06_MHz": [29.8, 27.7, 27.6], "axis_of_b_in_HSE06": "0.71 0.71 0.00"}, {"nucleus": "¹⁷O", "count": 1, "place_Å": "2.64 2.63 0.00", "from_the_nearest_atom_with_the_most_spin_Å": 2.71, "neighbours": "3 Sn at 2.04 to 2.09 Å", "spin_on_each_atom": {"HSE06": -0.001, "DD-PBE0": -0.001, "r²SCAN": 0.0, "PBEsol": 0.004}, "spin_in_its_sphere_in_HSE06": {"s": -0.001}, "isotropic_a_MHz": {"HSE06": 6.54, "DD-PBE0": 6.49, "r²SCAN": 6.72, "PBEsol": 6.71}, "core's_part_of_a_in_HSE06_MHz": 0.02, "axial_b_MHz": {"HSE06": -1.09, "DD-PBE0": -1.09, "r²SCAN": -1.32, "PBEsol": -1.77}, "principal_values_in_HSE06_MHz": [8.01, 7.23, 4.36], "axis_of_b_in_HSE06": "0.71 -0.71 0.00", "quadrupole_coupling_eQVzz/h_MHz": {"HSE06": 6.25, "DD-PBE0": 6.23, "r²SCAN": 5.96, "PBEsol": 6.01}, "η_in_HSE06": 0.15}, {"nucleus": "¹⁷O", "count": 4, "place_Å": "0.25 3.18 -1.60", "from_the_nearest_atom_with_the_most_spin_Å": 2.97, "neighbours": "3 Sn at 2.06 to 2.08 Å", "spin_on_each_atom": {"HSE06": 0.01, "DD-PBE0": 0.011, "r²SCAN": 0.012, "PBEsol": 0.015}, "spin_in_its_sphere_in_HSE06": {"p": 0.008}, "isotropic_a_MHz": {"HSE06": -2.42, "DD-PBE0": -2.41, "r²SCAN": -2.65, "PBEsol": -1.03}, "core's_part_of_a_in_HSE06_MHz": 1.31, "axial_b_MHz": {"HSE06": -2.06, "DD-PBE0": -2.07, "r²SCAN": -2.38, "PBEsol": -2.68}, "principal_values_in_HSE06_MHz": [-6.55, -0.48, -0.23], "axis_of_b_in_HSE06": "0.03 0.85 -0.53", "quadrupole_coupling_eQVzz/h_MHz": {"HSE06": 6.52, "DD-PBE0": 6.51, "r²SCAN": 6.24, "PBEsol": 6.34}, "η_in_HSE06": 0.06}, {"nucleus": "¹⁷O", "count": 4, "place_Å": "0.22 -1.61 1.57", "from_the_nearest_atom_with_the_most_spin_Å": 2.85, "neighbours": "2 Sn at 2.03 to 2.04 Å and 1 Ga at 2.04 Å", "spin_on_each_atom": {"HSE06": 0.008, "DD-PBE0": 0.008, "r²SCAN": 0.01, "PBEsol": 0.017}, "spin_in_its_sphere_in_HSE06": {"p": 0.007}, "isotropic_a_MHz": {"HSE06": -1.37, "DD-PBE0": -1.33, "r²SCAN": -1.55, "PBEsol": -1.08}, "core's_part_of_a_in_HSE06_MHz": 1.16, "axial_b_MHz": {"HSE06": -1.81, "DD-PBE0": -1.82, "r²SCAN": -2.21, "PBEsol": -3.08}, "principal_values_in_HSE06_MHz": [-5.0, 0.53, 0.36], "axis_of_b_in_HSE06": "0.44 0.71 -0.55", "quadrupole_coupling_eQVzz/h_MHz": {"HSE06": 6.4, "DD-PBE0": 6.39, "r²SCAN": 6.13, "PBEsol": 6.16}, "η_in_HSE06": 0.37}, {"nucleus": "¹⁷O", "count": 2, "place_Å": "0.79 0.78 3.22", "from_the_nearest_atom_with_the_most_spin_Å": 3.22, "neighbours": "3 Sn at 2.05 to 2.07 Å", "spin_on_each_atom": {"HSE06": -0.003, "DD-PBE0": -0.003, "r²SCAN": -0.004, "PBEsol": -0.004}, "spin_in_its_sphere_in_HSE06": {"p": -0.002}, "isotropic_a_MHz": {"HSE06": 2.43, "DD-PBE0": 2.39, "r²SCAN": 2.63, "PBEsol": 2.36}, "core's_part_of_a_in_HSE06_MHz": -0.38, "axial_b_MHz": {"HSE06": 0.3, "DD-PBE0": 0.3, "r²SCAN": 0.32, "PBEsol": 0.28}, "principal_values_in_HSE06_MHz": [3.03, 2.19, 2.07], "axis_of_b_in_HSE06": "-0.46 -0.46 0.76", "quadrupole_coupling_eQVzz/h_MHz": {"HSE06": 6.36, "DD-PBE0": 6.34, "r²SCAN": 6.09, "PBEsol": 6.25}, "η_in_HSE06": 0.18}], "agreement_between_methods": {"about": "Each is against HSE06. The overlap is 1 − Σ|s − s′|/Σ(|s| + |s′|) over all atoms, and is 1 where their spins are the same. The counts and the mean are over the shells above that have a principal value of 5 MHz or more in HSE06, and the mean is of the changes' sizes, in the principal value whose axis lies nearest to that of HSE06's largest. DD-PBE0 has nearly HSE06's share of exact exchange in this host, so their agreement is little test.", "DD-PBE0": {"overlap_of_the_atoms'_spins": 1.0, "shells_with_the_same_sign_of_a": "7 of 7", "same_strongest_shell": true, "mean_change_in_the_largest_principal_value_percent": 1}, "r²SCAN": {"overlap_of_the_atoms'_spins": 0.98, "shells_with_the_same_sign_of_a": "7 of 7", "same_strongest_shell": true, "mean_change_in_the_largest_principal_value_percent": 15}, "PBEsol": {"overlap_of_the_atoms'_spins": 0.93, "shells_with_the_same_sign_of_a": "7 of 7", "same_strongest_shell": true, "mean_change_in_the_largest_principal_value_percent": 19}}, "host_crystal": {"space_group": "P4_2/mnm", "primitive_cell_Å": ["0.0000 0.0000 3.2007", "4.7596 0.0000 0.0000", "0.0000 4.7596 0.0000"], "supercell_matrix": [[-2, 2, -1], [2, -1, -2], [-2, -2, 1]], "nearest_image_Å": 12.4}, "run_times": ["a rough start in PBEsol or PBEsol+U, an HSE06 relaxation, and the couplings in HSE06 and then in the three other methods, in VASP (120 atoms): 4,357 s on 16 vCPUs (Intel Xeon)."]}